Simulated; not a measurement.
{"material": "amorphous Hf₂In₂O₇ on GaN", "family": "amorphous insulators on GaN and silicon carbide", "design": {"channel": "GaN", "host": "In", "guest": "Hf", "share": 0.5, "nitrogen": 0}, "what": "one periodic stack of amorphous Hf₂In₂O₇ and GaN(0001), with two interfaces", "formula": "Ga120Hf20In20H18N120O79", "method": "Quenched from the melt with the learned potential PET-MAD, and partly relaxed in r²SCAN with the channel's inner planes held. The barriers use this stack's line-up, HSE06 edges for the channel, and dielectric-dependent PBE0 edges for the vibrating glass. The channel is two mirrored halves, whose backs are capped with hydrogen and face each other across a gap.", "check_against_measurements": {"summary": "Barriers for holes were compared with 18 photoemission values from three groups, mostly of simple oxides on GaN. A change of insulator within one group's values was 0.63 eV off, against 1.03 eV for predicting no change, but among the metal oxides alone it was hardly better than predicting no change. Barriers for electrons failed the same check (1.6 eV off, no better than no change), and oxynitrides, the interface's own dipole and the other properties are unchecked.", "properties": {"barrier for holes": {"bar": "missed, with an error in a change of 0.63 eV, where 0.5 was allowed and predicting no change gives 1.03", "least_change_taken_as_resolved": "0.65 eV"}}, "failed": {"barrier for electrons": "an error in a change of 1.63 eV, against a bar of 0.50 and 1.60 for predicting no change"}}, "known_limit": "Against 12 measured cases on GaN and SiC, ten of this method's conduction edges were within about 0.8 eV, as often high as low. MgO's was about 3 eV too low, and that of an oxide of Al and Ti 1.5 eV too high. So a change in the barrier for electrons between insulators was no better than predicting none.", "caveats": ["By our own rule, a cell is partly crystallised if its cations' strongest Bragg peak is over half a perfect crystal's. Glassy ones have 0.15 to 0.4 of it, and some lie between.", "The hybrid's gaps of these glasses can miss those of real films by about 2 eV either way. Silica's is 9.9 eV against a measured 8.9 (Afanas'ev and Stesmans, 2000), and MgO's barriers on GaN are 2.3 eV for holes and 0.1 for electrons, against a measured 1.2 and 2.8 (Supardan and colleagues, 2019)."], "against_photoemission": "This very pair wasn't compared. In the check's HfO₂ on GaN, the barrier for holes is 0.31 eV above the median of 2 series of measurements (whose values span 1.3 eV). This design may miss by another amount.", "quench_ps": 13.8, "partly_crystallised": false, "strongest_bragg_peak_of_the_cations": 0.304, "barriers_ev": {"electrons": 0.09, "holes": 1.003}, "r2scan_gap_at_one_k_point_ev": 2.274, "largest_force_left_ev_angstrom": 0.447, "structure_from_learned_potential": {"lattice_angstrom": [[9.567, 5.524, 0.0], [-9.567, 5.524, 0.0], [0.0, 0.0, 45.112]], "sites_fractional": [["Ga", 0.9993, 0.4965, 0.6222], ["Ga", 0.1643, 0.8252, 0.6226], ["Ga", 0.9977, 0.9897, 0.6233], ["Ga", 0.1611, 0.3265, 0.6234], ["Ga", 0.331, 0.6594, 0.6198], ["Ga", 0.3319, 0.1632, 0.6202], ["Ga", 0.4987, 0.4952, 0.6215], ["Ga", 0.6633, 0.8298, 0.6235], ["Ga", 0.4965, 0.9951, 0.623], ["Ga", 0.6617, 0.3246, 0.6236], ["Ga", 0.8293, 0.6604, 0.6219], ["Ga", 0.8291, 0.1602, 0.6213], ["N", 0.1647, 0.6615, 0.607], ["N", 0.329, 0.9932, 0.608], ["N", 0.1614, 0.16, 0.6085], ["N", 0.3296, 0.49, 0.6078], ["N", 0.4983, 0.8301, 0.6079], ["N", 0.4999, 0.33, 0.6074], ["N", 0.665, 0.6649, 0.608], ["N", 0.8327, 0.9934, 0.6089], ["N", 0.663, 0.1617, 0.6078], ["N", 0.8292, 0.4927, 0.6089], ["N", 0.9976, 0.8254, 0.608], ["N", 0.997, 0.3283, 0.608], ["Ga", 0.1661, 0.6662, 0.5642], ["Ga", 0.3329, 0.9985, 0.5646], ["Ga", 0.1655, 0.1659, 0.5649], ["Ga", 0.3327, 0.498, 0.5644], ["Ga", 0.5004, 0.8336, 0.5647], ["Ga", 0.5007, 0.3333, 0.5643], ["Ga", 0.6667, 0.667, 0.5647], ["Ga", 0.8334, 0.9987, 0.565], ["Ga", 0.666, 0.1664, 0.5647], ["Ga", 0.8326, 0.4986, 0.5651], ["Ga", 1.0, 0.8325, 0.5647], ["Ga", 1.0, 0.3329, 0.5647], ["N", 0.0, 0.5, 0.5502], ["N", 0.1667, 0.8333, 0.5502], ["N", 0.0, 0.0, 0.5502], ["N", 0.1667, 0.3333, 0.5502], ["N", 0.3333, 0.6667, 0.5502], ["N", 0.3333, 0.1667, 0.5502], ["N", 0.5, 0.5, 0.5502], ["N", 0.6667, 0.8333, 0.5502], ["N", 0.5, 0.0, 0.5502], ["N", 0.6667, 0.3333, 0.5502], ["N", 0.8333, 0.6667, 0.5502], ["N", 0.8333, 0.1667, 0.5502], ["Ga", 0.0, 0.5, 0.5068], ["Ga", 0.1667, 0.8333, 0.5068], ["Ga", 0.0, 0.0, 0.5068], ["Ga", 0.1667, 0.3333, 0.5068], ["Ga", 0.3333, 0.6667, 0.5068], ["Ga", 0.3333, 0.1667, 0.5068], ["Ga", 0.5, 0.5, 0.5068], ["Ga", 0.6667, 0.8333, 0.5068], ["Ga", 0.5, 0.0, 0.5068], ["Ga", 0.6667, 0.3333, 0.5068], ["Ga", 0.8333, 0.6667, 0.5068], ["Ga", 0.8333, 0.1667, 0.5068], ["N", 0.1667, 0.6667, 0.4926], ["N", 0.3333, 1.0, 0.4926], ["N", 0.1667, 0.1667, 0.4926], ["N", 0.3333, 0.5, 0.4926], ["N", 0.5, 0.8333, 0.4926], ["N", 0.5, 0.3333, 0.4926], ["N", 0.6667, 0.6667, 0.4926], ["N", 0.8333, 1.0, 0.4926], ["N", 0.6667, 0.1667, 0.4926], ["N", 0.8333, 0.5, 0.4926], ["N", 0.0, 0.8333, 0.4926], ["N", 1.0, 0.3333, 0.4926], ["Ga", 0.1667, 0.6667, 0.4492], ["Ga", 0.3333, 1.0, 0.4492], ["Ga", 0.1667, 0.1667, 0.4492], ["Ga", 0.3333, 0.5, 0.4492], ["Ga", 0.5, 0.8333, 0.4492], ["Ga", 0.5, 0.3333, 0.4492], ["Ga", 0.6667, 0.6667, 0.4492], ["Ga", 0.8333, 1.0, 0.4492], ["Ga", 0.6667, 0.1667, 0.4492], ["Ga", 0.8333, 0.5, 0.4492], ["Ga", 0.0, 0.8333, 0.4492], ["Ga", 1.0, 0.3333, 0.4492], ["N", 0.0, 0.5, 0.4351], ["N", 0.1667, 0.8333, 0.4351], ["N", 0.0, 0.0, 0.4351], ["N", 0.1667, 0.3333, 0.4351], ["N", 0.3333, 0.6667, 0.4351], ["N", 0.3333, 0.1667, 0.4351], ["N", 0.5, 0.5, 0.4351], ["N", 0.6667, 0.8333, 0.4351], ["N", 0.5, 0.0, 0.4351], ["N", 0.6667, 0.3333, 0.4351], ["N", 0.8333, 0.6667, 0.4351], ["N", 0.8333, 0.1667, 0.4351], ["Ga", 0.0, 0.5, 0.3917], ["Ga", 0.1667, 0.8333, 0.3917], ["Ga", 0.0, 0.0, 0.3917], ["Ga", 0.1667, 0.3333, 0.3917], ["Ga", 0.3333, 0.6667, 0.3917], ["Ga", 0.3333, 0.1667, 0.3917], ["Ga", 0.5, 0.5, 0.3917], ["Ga", 0.6667, 0.8333, 0.3917], ["Ga", 0.5, 0.0, 0.3917], ["Ga", 0.6667, 0.3333, 0.3917], ["Ga", 0.8333, 0.6667, 0.3917], ["Ga", 0.8333, 0.1667, 0.3917], ["N", 0.1667, 0.6667, 0.3775], ["N", 0.3333, 1.0, 0.3775], ["N", 0.1667, 0.1667, 0.3775], ["N", 0.3333, 0.5, 0.3775], ["N", 0.5, 0.8333, 0.3775], ["N", 0.5, 0.3333, 0.3775], ["N", 0.6667, 0.6667, 0.3775], ["N", 0.8333, 1.0, 0.3775], ["N", 0.6667, 0.1667, 0.3775], ["N", 0.8333, 0.5, 0.3775], ["N", 0.0, 0.8333, 0.3775], ["N", 1.0, 0.3333, 0.3775], ["H", 0.3333, 1.0, 0.3549], ["H", 0.1667, 0.1667, 0.3549], ["H", 0.3333, 0.5, 0.3549], ["H", 0.5, 0.8333, 0.3549], ["H", 0.6667, 0.6667, 0.3549], ["H", 0.6667, 0.1667, 0.3549], ["H", 0.8333, 0.5, 0.3549], ["H", 0.0, 0.8333, 0.3549], ["H", 1.0, 0.3333, 0.3549], ["Ga", 0.0079, 0.5023, 0.9986], ["Ga", 0.1774, 0.8386, 0.9986], ["Ga", 0.0096, 0.0038, 0.9988], ["Ga", 0.1715, 0.3345, 0.9994], ["Ga", 0.3394, 0.6698, 0.9993], ["Ga", 0.3408, 0.1706, 0.001], ["Ga", 0.5082, 0.5039, 0.9996], ["Ga", 0.6715, 0.8352, 0.9993], ["Ga", 0.5086, 0.0037, 0.9996], ["Ga", 0.6729, 0.3347, 0.002], ["Ga", 0.8378, 0.6691, 0.9994], ["Ga", 0.8421, 0.1715, 0.0034], ["N", 0.1729, 0.6708, 0.0137], ["N", 0.3414, 0.0034, 0.0139], ["N", 0.1735, 0.1701, 0.0144], ["N", 0.3397, 0.5024, 0.0129], ["N", 0.5054, 0.8358, 0.0139], ["N", 0.5059, 0.3372, 0.0148], ["N", 0.6731, 0.6691, 0.0144], ["N", 0.8403, 0.0002, 0.0139], ["N", 0.6717, 0.1674, 0.0153], ["N", 0.8409, 0.504, 0.0134], ["N", 0.007, 0.8352, 0.0127], ["N", 0.0094, 0.3403, 0.0153], ["Ga", 0.1674, 0.6673, 0.0569], ["Ga", 0.3342, 0.0001, 0.0573], ["Ga", 0.1673, 0.1672, 0.0574], ["Ga", 0.3341, 0.5003, 0.0568], ["Ga", 0.5006, 0.8335, 0.0572], ["Ga", 0.5004, 0.334, 0.0577], ["Ga", 0.6675, 0.6669, 0.0574], ["Ga", 0.8342, 0.999, 0.0573], ["Ga", 0.6665, 0.1662, 0.0581], ["Ga", 0.8351, 0.5011, 0.0571], ["Ga", 0.0012, 0.8338, 0.0567], ["Ga", 0.0021, 0.3354, 0.0579], ["N", 0.0, 0.5, 0.0718], ["N", 0.1667, 0.8333, 0.0718], ["N", 0.0, 0.0, 0.0718], ["N", 0.1667, 0.3333, 0.0718], ["N", 0.3333, 0.6667, 0.0718], ["N", 0.3333, 0.1667, 0.0718], ["N", 0.5, 0.5, 0.0718], ["N", 0.6667, 0.8333, 0.0718], ["N", 0.5, 0.0, 0.0718], ["N", 0.6667, 0.3333, 0.0718], ["N", 0.8333, 0.6667, 0.0718], ["N", 0.8333, 0.1667, 0.0718], ["Ga", 0.0, 0.5, 0.1151], ["Ga", 0.1667, 0.8333, 0.1151], ["Ga", 0.0, 0.0, 0.1151], ["Ga", 0.1667, 0.3333, 0.1151], ["Ga", 0.3333, 0.6667, 0.1151], ["Ga", 0.3333, 0.1667, 0.1151], ["Ga", 0.5, 0.5, 0.1151], ["Ga", 0.6667, 0.8333, 0.1151], ["Ga", 0.5, 0.0, 0.1151], ["Ga", 0.6667, 0.3333, 0.1151], ["Ga", 0.8333, 0.6667, 0.1151], ["Ga", 0.8333, 0.1667, 0.1151], ["N", 0.1667, 0.6667, 0.1293], ["N", 0.3333, 1.0, 0.1293], ["N", 0.1667, 0.1667, 0.1293], ["N", 0.3333, 0.5, 0.1293], ["N", 0.5, 0.8333, 0.1293], ["N", 0.5, 0.3333, 0.1293], ["N", 0.6667, 0.6667, 0.1293], ["N", 0.8333, 1.0, 0.1293], ["N", 0.6667, 0.1667, 0.1293], ["N", 0.8333, 0.5, 0.1293], ["N", 0.0, 0.8333, 0.1293], ["N", 1.0, 0.3333, 0.1293], ["Ga", 0.1667, 0.6667, 0.1727], ["Ga", 0.3333, 1.0, 0.1727], ["Ga", 0.1667, 0.1667, 0.1727], ["Ga", 0.3333, 0.5, 0.1727], ["Ga", 0.5, 0.8333, 0.1727], ["Ga", 0.5, 0.3333, 0.1727], ["Ga", 0.6667, 0.6667, 0.1727], ["Ga", 0.8333, 1.0, 0.1727], ["Ga", 0.6667, 0.1667, 0.1727], ["Ga", 0.8333, 0.5, 0.1727], ["Ga", 0.0, 0.8333, 0.1727], ["Ga", 1.0, 0.3333, 0.1727], ["N", 0.0, 0.5, 0.1869], ["N", 0.1667, 0.8333, 0.1869], ["N", 0.0, 0.0, 0.1869], ["N", 0.1667, 0.3333, 0.1869], ["N", 0.3333, 0.6667, 0.1869], ["N", 0.3333, 0.1667, 0.1869], ["N", 0.5, 0.5, 0.1869], ["N", 0.6667, 0.8333, 0.1869], ["N", 0.5, 0.0, 0.1869], ["N", 0.6667, 0.3333, 0.1869], ["N", 0.8333, 0.6667, 0.1869], ["N", 0.8333, 0.1667, 0.1869], ["Ga", 0.0, 0.5, 0.2303], ["Ga", 0.1667, 0.8333, 0.2303], ["Ga", 0.0, 0.0, 0.2303], ["Ga", 0.1667, 0.3333, 0.2303], ["Ga", 0.3333, 0.6667, 0.2303], ["Ga", 0.3333, 0.1667, 0.2303], ["Ga", 0.5, 0.5, 0.2303], ["Ga", 0.6667, 0.8333, 0.2303], ["Ga", 0.5, 0.0, 0.2303], ["Ga", 0.6667, 0.3333, 0.2303], ["Ga", 0.8333, 0.6667, 0.2303], ["Ga", 0.8333, 0.1667, 0.2303], ["N", 0.1667, 0.6667, 0.2445], ["N", 0.3333, 1.0, 0.2445], ["N", 0.1667, 0.1667, 0.2445], ["N", 0.3333, 0.5, 0.2445], ["N", 0.5, 0.8333, 0.2445], ["N", 0.5, 0.3333, 0.2445], ["N", 0.6667, 0.6667, 0.2445], ["N", 0.8333, 1.0, 0.2445], ["N", 0.6667, 0.1667, 0.2445], ["N", 0.8333, 0.5, 0.2445], ["N", 0.0, 0.8333, 0.2445], ["N", 1.0, 0.3333, 0.2445], ["H", 0.3333, 1.0, 0.2671], ["H", 0.1667, 0.1667, 0.2671], ["H", 0.3333, 0.5, 0.2671], ["H", 0.5, 0.8333, 0.2671], ["H", 0.6667, 0.6667, 0.2671], ["H", 0.6667, 0.1667, 0.2671], ["H", 0.8333, 0.5, 0.2671], ["H", 0.0, 0.8333, 0.2671], ["H", 1.0, 0.3333, 0.2671], ["O", 0.6477, 0.2438, 0.7897], ["O", 0.6213, 0.0829, 0.8624], ["O", 0.3677, 0.7256, 0.7138], ["In", 0.4862, 0.6616, 0.6877], ["Hf", 0.5252, 0.3379, 0.9354], ["In", 0.1892, 0.4995, 0.9316], ["O", 0.386, 0.0806, 0.8282], ["O", 0.127, 0.9223, 0.8547], ["In", 0.0163, 0.4765, 0.8162], ["O", 0.5464, 0.3426, 0.8532], ["O", 0.9375, 0.6009, 0.891], ["O", 0.7785, 0.8127, 0.8967], ["Hf", 0.4549, 0.3998, 0.7522], ["Hf", 0.9736, 0.9274, 0.8774], ["O", 0.2041, 0.4957, 0.8364], ["O", 0.0887, 0.4186, 0.7783], ["O", 0.635, 0.3176, 0.6653], ["In", 0.6917, 0.9497, 0.8788], ["O", 0.3428, 0.9808, 0.906], ["O", 0.2086, 0.6835, 0.9071], ["O", 0.3234, 0.4941, 0.8968], ["O", 0.0904, 0.0981, 0.9047], ["O", 0.0175, 0.497, 0.6629], ["O", 0.6588, 0.8503, 0.7291], ["Hf", 0.1394, 0.7656, 0.8724], ["O", 0.8155, 0.3919, 0.8362], ["O", 0.5007, 0.8161, 0.9008], ["Hf", 0.9896, 0.1655, 0.9342], ["Hf", 0.3043, 0.5232, 0.7908], ["Hf", 0.749, 0.7369, 0.7433], ["O", 0.0701, 0.4787, 0.7175], ["O", 0.0126, 0.963, 0.6648], ["O", 0.9532, 0.8758, 0.7282], ["In", 0.009, 0.6705, 0.935], ["O", 0.3571, 0.1791, 0.9597], ["O", 0.8611, 0.1911, 0.9636], ["Hf", 0.6903, 0.6881, 0.9331], ["In", 0.0154, 0.2316, 0.7561], ["Hf", 0.1853, 0.6507, 0.6895], ["O", 0.3439, 0.1868, 0.7649], ["O", 0.6647, 0.3185, 0.9615], ["O", 0.0441, 0.0318, 0.9584], ["In", 0.2963, 0.1912, 0.8116], ["In", 0.3346, 0.8926, 0.8061], ["Hf", 0.4585, 0.1339, 0.6907], ["O", 0.3368, 0.1696, 0.6609], ["O", 0.6867, 0.9094, 0.8311], ["O", 0.5137, 0.9801, 0.7761], ["O", 0.0634, 0.8526, 0.9091], ["O", 0.8239, 0.6097, 0.718], ["O", 0.1347, 0.2991, 0.6647], ["O", 0.1281, 0.1753, 0.7285], ["O", 0.2578, 0.0291, 0.7113], ["In", 0.1669, 0.1483, 0.6848], ["In", 0.6835, 0.0001, 0.692], ["O", 0.9432, 0.2458, 0.8263], ["O", 0.0391, 0.3288, 0.9054], ["In", 0.086, 0.2965, 0.863], ["O", 0.5094, 0.3169, 0.7148], ["O", 0.4974, 0.0098, 0.6635], ["O", 0.1988, 0.8571, 0.957], ["O", 0.5227, 0.0019, 0.9579], ["In", 0.4653, 0.1318, 0.8722], ["In", 0.7017, 0.1744, 0.936], ["O", 0.6513, 0.5352, 0.7674], ["Hf", 0.1625, 0.0263, 0.7499], ["In", 0.3617, 0.6612, 0.8678], ["In", 0.7483, 0.4663, 0.8726], ["Hf", 0.6518, 0.4837, 0.689], ["O", 0.3369, 0.6774, 0.9582], ["O", 0.2538, 0.2686, 0.851], ["O", 0.0553, 0.6652, 0.8348], ["O", 0.5211, 0.6842, 0.7861], ["O", 0.3235, 0.4685, 0.7492], ["In", 0.9686, 0.3124, 0.687], ["In", 0.7089, 0.4441, 0.8011], ["O", 0.1563, 0.3277, 0.9585], ["O", 0.8891, 0.861, 0.8347], ["O", 0.8177, 0.1529, 0.662], ["O", 0.5683, 0.0712, 0.7179], ["Hf", 0.9878, 0.7906, 0.6901], ["O", 0.8142, 0.8204, 0.7836], ["O", 0.7495, 0.6017, 0.8302], ["O", 0.3713, 0.2382, 0.904], ["O", 0.9333, 0.0741, 0.8602], ["O", 0.1449, 0.7895, 0.6637], ["O", 0.5367, 0.5047, 0.9585], ["O", 0.5195, 0.5115, 0.6625], ["O", 0.812, 0.1056, 0.7809], ["Hf", 0.8974, 0.036, 0.8143], ["O", 0.2921, 0.7021, 0.7853], ["O", 0.8559, 0.1662, 0.7226], ["O", 0.3993, 0.4027, 0.7982], ["O", 0.0897, 0.7224, 0.718], ["O", 0.9271, 0.5745, 0.783], ["Hf", 0.6588, 0.7191, 0.8189], ["O", 0.0256, 0.5176, 0.9576], ["In", 0.9755, 0.7655, 0.8088], ["Hf", 0.4251, 0.4116, 0.8731], ["Hf", 0.6874, 0.1536, 0.7542], ["O", 0.783, 0.3533, 0.7388], ["O", 0.3211, 0.6388, 0.6601], ["Hf", 0.2116, 0.0414, 0.929], ["O", 0.6052, 0.5067, 0.9042], ["O", 0.5062, 0.6058, 0.8499], ["O", 0.1569, 0.8978, 0.7838], ["O", 0.7951, 0.0755, 0.9141], ["O", 0.8383, 0.6744, 0.9567], ["O", 0.3239, 0.8121, 0.8509], ["O", 0.0777, 0.1078, 0.7891], ["Hf", 0.3837, 0.8444, 0.931], ["Hf", 0.9453, 0.5379, 0.7402], ["O", 0.6643, 0.8099, 0.9593], ["In", 0.4684, 0.7992, 0.7542], ["In", 0.7204, 0.1761, 0.8248], ["O", 0.8253, 0.6526, 0.6637], ["O", 0.5734, 0.5807, 0.718], ["O", 0.6501, 0.8313, 0.6648], ["O", 0.6358, 0.2749, 0.9056]]}, "structure_after_r2scan": {"lattice_angstrom": [[9.567, 5.524, 0.0], [-9.567, 5.524, 0.0], [0.0, 0.0, 45.112]], "sites_fractional": [["Ga", 0.9961, 0.4967, 0.6218], ["Ga", 0.1607, 0.8249, 0.6232], ["Ga", 0.9944, 0.9888, 0.623], ["Ga", 0.1578, 0.3262, 0.6229], ["Ga", 0.3281, 0.6599, 0.6199], ["Ga", 0.3294, 0.1624, 0.6201], ["Ga", 0.4966, 0.4952, 0.6221], ["Ga", 0.6606, 0.8291, 0.6231], ["Ga", 0.4934, 0.9949, 0.6234], ["Ga", 0.658, 0.3247, 0.6239], ["Ga", 0.8263, 0.6592, 0.6224], ["Ga", 0.8253, 0.1591, 0.6208], ["N", 0.1622, 0.662, 0.6071], ["N", 0.3262, 0.9923, 0.6083], ["N", 0.1591, 0.1596, 0.6084], ["N", 0.3276, 0.4906, 0.608], ["N", 0.4957, 0.8302, 0.6079], ["N", 0.4968, 0.3299, 0.6075], ["N", 0.6626, 0.6642, 0.6081], ["N", 0.8301, 0.9931, 0.6086], ["N", 0.6592, 0.1616, 0.6079], ["N", 0.8258, 0.4919, 0.6088], ["N", 0.9948, 0.8246, 0.6081], ["N", 0.9935, 0.3281, 0.6078], ["Ga", 0.1659, 0.6666, 0.5642], ["Ga", 0.3325, 0.9983, 0.5648], ["Ga", 0.1653, 0.1659, 0.5648], ["Ga", 0.3327, 0.4982, 0.5646], ["Ga", 0.5001, 0.8338, 0.5647], ["Ga", 0.5004, 0.3335, 0.5645], ["Ga", 0.6664, 0.6669, 0.5648], ["Ga", 0.8331, 0.9987, 0.5648], ["Ga", 0.6653, 0.1665, 0.5647], ["Ga", 0.832, 0.4986, 0.5651], ["Ga", 0.9996, 0.8322, 0.5648], ["Ga", 0.9996, 0.333, 0.5646], ["N", 0.0, 0.5, 0.5502], ["N", 0.1667, 0.8333, 0.5502], ["N", 0.0, 0.0, 0.5502], ["N", 0.1667, 0.3333, 0.5502], ["N", 0.3333, 0.6667, 0.5502], ["N", 0.3333, 0.1667, 0.5502], ["N", 0.5, 0.5, 0.5502], ["N", 0.6667, 0.8333, 0.5502], ["N", 0.5, 0.0, 0.5502], ["N", 0.6667, 0.3333, 0.5502], ["N", 0.8333, 0.6667, 0.5502], ["N", 0.8333, 0.1667, 0.5502], ["Ga", 0.0, 0.5, 0.5068], ["Ga", 0.1667, 0.8333, 0.5068], ["Ga", 0.0, 0.0, 0.5068], ["Ga", 0.1667, 0.3333, 0.5068], ["Ga", 0.3333, 0.6667, 0.5068], ["Ga", 0.3333, 0.1667, 0.5068], ["Ga", 0.5, 0.5, 0.5068], ["Ga", 0.6667, 0.8333, 0.5068], ["Ga", 0.5, 0.0, 0.5068], ["Ga", 0.6667, 0.3333, 0.5068], ["Ga", 0.8333, 0.6667, 0.5068], ["Ga", 0.8333, 0.1667, 0.5068], ["N", 0.1667, 0.6667, 0.4926], ["N", 0.3333, 1.0, 0.4926], ["N", 0.1667, 0.1667, 0.4926], ["N", 0.3333, 0.5, 0.4926], ["N", 0.5, 0.8333, 0.4926], ["N", 0.5, 0.3333, 0.4926], ["N", 0.6667, 0.6667, 0.4926], ["N", 0.8333, 1.0, 0.4926], ["N", 0.6667, 0.1667, 0.4926], ["N", 0.8333, 0.5, 0.4926], ["N", 0.0, 0.8333, 0.4926], ["N", 1.0, 0.3333, 0.4926], ["Ga", 0.1667, 0.6667, 0.4492], ["Ga", 0.3333, 1.0, 0.4492], ["Ga", 0.1667, 0.1667, 0.4492], ["Ga", 0.3333, 0.5, 0.4492], ["Ga", 0.5, 0.8333, 0.4492], ["Ga", 0.5, 0.3333, 0.4492], ["Ga", 0.6667, 0.6667, 0.4492], ["Ga", 0.8333, 1.0, 0.4492], ["Ga", 0.6667, 0.1667, 0.4492], ["Ga", 0.8333, 0.5, 0.4492], ["Ga", 0.0, 0.8333, 0.4492], ["Ga", 1.0, 0.3333, 0.4492], ["N", 0.0, 0.5, 0.4351], ["N", 0.1667, 0.8333, 0.4351], ["N", 0.0, 0.0, 0.4351], ["N", 0.1667, 0.3333, 0.4351], ["N", 0.3333, 0.6667, 0.4351], ["N", 0.3333, 0.1667, 0.4351], ["N", 0.5, 0.5, 0.4351], ["N", 0.6667, 0.8333, 0.4351], ["N", 0.5, 0.0, 0.4351], ["N", 0.6667, 0.3333, 0.4351], ["N", 0.8333, 0.6667, 0.4351], ["N", 0.8333, 0.1667, 0.4351], ["Ga", 0.0, 0.5, 0.3917], ["Ga", 0.1667, 0.8333, 0.3917], ["Ga", 0.0, 0.0, 0.3917], ["Ga", 0.1667, 0.3333, 0.3917], ["Ga", 0.3333, 0.6667, 0.3917], ["Ga", 0.3333, 0.1667, 0.3917], ["Ga", 0.5, 0.5, 0.3917], ["Ga", 0.6667, 0.8333, 0.3917], ["Ga", 0.5, 0.0, 0.3917], ["Ga", 0.6667, 0.3333, 0.3917], ["Ga", 0.8333, 0.6667, 0.3917], ["Ga", 0.8333, 0.1667, 0.3917], ["N", 0.1667, 0.6667, 0.3775], ["N", 0.3333, 1.0, 0.3775], ["N", 0.1667, 0.1667, 0.3775], ["N", 0.3333, 0.5, 0.3775], ["N", 0.5, 0.8333, 0.3775], ["N", 0.5, 0.3333, 0.3775], ["N", 0.6667, 0.6667, 0.3775], ["N", 0.8333, 1.0, 0.3775], ["N", 0.6667, 0.1667, 0.3775], ["N", 0.8333, 0.5, 0.3775], ["N", 0.0, 0.8333, 0.3775], ["N", 1.0, 0.3333, 0.3775], ["H", 0.3333, 1.0, 0.3549], ["H", 0.1667, 0.1667, 0.3549], ["H", 0.3333, 0.5, 0.3549], ["H", 0.5, 0.8333, 0.3549], ["H", 0.6667, 0.6667, 0.3549], ["H", 0.6667, 0.1667, 0.3549], ["H", 0.8333, 0.5, 0.3549], ["H", 0.0, 0.8333, 0.3549], ["H", 1.0, 0.3333, 0.3549], ["Ga", 0.0075, 0.5065, 0.9985], ["Ga", 0.1767, 0.8422, 0.9984], ["Ga", 0.0088, 0.0083, 0.9987], ["Ga", 0.1711, 0.3386, 0.9992], ["Ga", 0.3392, 0.6744, 0.9989], ["Ga", 0.3403, 0.1739, 0.0008], ["Ga", 0.5079, 0.5079, 0.9997], ["Ga", 0.6715, 0.8389, 0.9992], ["Ga", 0.5084, 0.0071, 1.0], ["Ga", 0.6723, 0.3388, 0.0018], ["Ga", 0.8374, 0.6729, 0.9992], ["Ga", 0.8418, 0.1754, 0.0033], ["N", 0.1729, 0.6746, 0.0135], ["N", 0.3409, 0.0067, 0.0138], ["N", 0.1734, 0.1739, 0.0143], ["N", 0.3395, 0.5066, 0.0127], ["N", 0.5055, 0.8391, 0.0138], ["N", 0.5054, 0.3407, 0.0147], ["N", 0.6732, 0.6728, 0.0143], ["N", 0.84, 0.0042, 0.0138], ["N", 0.6716, 0.1716, 0.0152], ["N", 0.8407, 0.5077, 0.0133], ["N", 0.0069, 0.8393, 0.0124], ["N", 0.0094, 0.3442, 0.0152], ["Ga", 0.1674, 0.6678, 0.0568], ["Ga", 0.3341, 0.0004, 0.0573], ["Ga", 0.1672, 0.1678, 0.0574], ["Ga", 0.334, 0.5009, 0.0567], ["Ga", 0.5006, 0.8338, 0.0571], ["Ga", 0.5003, 0.3344, 0.0577], ["Ga", 0.6676, 0.6674, 0.0573], ["Ga", 0.8342, 0.9996, 0.0572], ["Ga", 0.6665, 0.1667, 0.0581], ["Ga", 0.8352, 0.5017, 0.0571], ["Ga", 0.0011, 0.8343, 0.0566], ["Ga", 0.0022, 0.3359, 0.0578], ["N", 0.0, 0.5, 0.0718], ["N", 0.1667, 0.8333, 0.0718], ["N", 0.0, 0.0, 0.0718], ["N", 0.1667, 0.3333, 0.0718], ["N", 0.3333, 0.6667, 0.0718], ["N", 0.3333, 0.1667, 0.0718], ["N", 0.5, 0.5, 0.0718], ["N", 0.6667, 0.8333, 0.0718], ["N", 0.5, 0.0, 0.0718], ["N", 0.6667, 0.3333, 0.0718], ["N", 0.8333, 0.6667, 0.0718], ["N", 0.8333, 0.1667, 0.0718], ["Ga", 0.0, 0.5, 0.1151], ["Ga", 0.1667, 0.8333, 0.1151], ["Ga", 0.0, 0.0, 0.1151], ["Ga", 0.1667, 0.3333, 0.1151], ["Ga", 0.3333, 0.6667, 0.1151], ["Ga", 0.3333, 0.1667, 0.1151], ["Ga", 0.5, 0.5, 0.1151], ["Ga", 0.6667, 0.8333, 0.1151], ["Ga", 0.5, 0.0, 0.1151], ["Ga", 0.6667, 0.3333, 0.1151], ["Ga", 0.8333, 0.6667, 0.1151], ["Ga", 0.8333, 0.1667, 0.1151], ["N", 0.1667, 0.6667, 0.1293], ["N", 0.3333, 1.0, 0.1293], ["N", 0.1667, 0.1667, 0.1293], ["N", 0.3333, 0.5, 0.1293], ["N", 0.5, 0.8333, 0.1293], ["N", 0.5, 0.3333, 0.1293], ["N", 0.6667, 0.6667, 0.1293], ["N", 0.8333, 1.0, 0.1293], ["N", 0.6667, 0.1667, 0.1293], ["N", 0.8333, 0.5, 0.1293], ["N", 0.0, 0.8333, 0.1293], ["N", 1.0, 0.3333, 0.1293], ["Ga", 0.1667, 0.6667, 0.1727], ["Ga", 0.3333, 1.0, 0.1727], ["Ga", 0.1667, 0.1667, 0.1727], ["Ga", 0.3333, 0.5, 0.1727], ["Ga", 0.5, 0.8333, 0.1727], ["Ga", 0.5, 0.3333, 0.1727], ["Ga", 0.6667, 0.6667, 0.1727], ["Ga", 0.8333, 1.0, 0.1727], ["Ga", 0.6667, 0.1667, 0.1727], ["Ga", 0.8333, 0.5, 0.1727], ["Ga", 0.0, 0.8333, 0.1727], ["Ga", 1.0, 0.3333, 0.1727], ["N", 0.0, 0.5, 0.1869], ["N", 0.1667, 0.8333, 0.1869], ["N", 0.0, 0.0, 0.1869], ["N", 0.1667, 0.3333, 0.1869], ["N", 0.3333, 0.6667, 0.1869], ["N", 0.3333, 0.1667, 0.1869], ["N", 0.5, 0.5, 0.1869], ["N", 0.6667, 0.8333, 0.1869], ["N", 0.5, 0.0, 0.1869], ["N", 0.6667, 0.3333, 0.1869], ["N", 0.8333, 0.6667, 0.1869], ["N", 0.8333, 0.1667, 0.1869], ["Ga", 0.0, 0.5, 0.2303], ["Ga", 0.1667, 0.8333, 0.2303], ["Ga", 0.0, 0.0, 0.2303], ["Ga", 0.1667, 0.3333, 0.2303], ["Ga", 0.3333, 0.6667, 0.2303], ["Ga", 0.3333, 0.1667, 0.2303], ["Ga", 0.5, 0.5, 0.2303], ["Ga", 0.6667, 0.8333, 0.2303], ["Ga", 0.5, 0.0, 0.2303], ["Ga", 0.6667, 0.3333, 0.2303], ["Ga", 0.8333, 0.6667, 0.2303], ["Ga", 0.8333, 0.1667, 0.2303], ["N", 0.1667, 0.6667, 0.2445], ["N", 0.3333, 1.0, 0.2445], ["N", 0.1667, 0.1667, 0.2445], ["N", 0.3333, 0.5, 0.2445], ["N", 0.5, 0.8333, 0.2445], ["N", 0.5, 0.3333, 0.2445], ["N", 0.6667, 0.6667, 0.2445], ["N", 0.8333, 1.0, 0.2445], ["N", 0.6667, 0.1667, 0.2445], ["N", 0.8333, 0.5, 0.2445], ["N", 0.0, 0.8333, 0.2445], ["N", 1.0, 0.3333, 0.2445], ["H", 0.3333, 1.0, 0.2671], ["H", 0.1667, 0.1667, 0.2671], ["H", 0.3333, 0.5, 0.2671], ["H", 0.5, 0.8333, 0.2671], ["H", 0.6667, 0.6667, 0.2671], ["H", 0.6667, 0.1667, 0.2671], ["H", 0.8333, 0.5, 0.2671], ["H", 0.0, 0.8333, 0.2671], ["H", 1.0, 0.3333, 0.2671], ["O", 0.6526, 0.27, 0.7832], ["O", 0.6191, 0.0952, 0.8591], ["O", 0.3564, 0.7226, 0.715], ["In", 0.4815, 0.6654, 0.6876], ["Hf", 0.5189, 0.3449, 0.9355], ["In", 0.1883, 0.511, 0.9317], ["O", 0.3892, 0.0919, 0.8267], ["O", 0.1242, 0.9338, 0.8544], ["In", 0.9885, 0.4774, 0.8138], ["O", 0.5329, 0.3465, 0.8534], ["O", 0.9298, 0.6046, 0.8907], ["O", 0.7728, 0.821, 0.8959], ["Hf", 0.4351, 0.3937, 0.7522], ["Hf", 0.9667, 0.9379, 0.8763], ["O", 0.1846, 0.5036, 0.835], ["O", 0.9691, 0.4016, 0.7704], ["O", 0.6264, 0.3164, 0.6653], ["In", 0.6919, 0.9691, 0.8777], ["O", 0.3415, 0.9969, 0.9063], ["O", 0.2044, 0.6946, 0.9062], ["O", 0.3291, 0.5156, 0.8967], ["O", 0.0822, 0.1053, 0.9041], ["O", 0.0119, 0.4991, 0.6625], ["O", 0.6459, 0.8444, 0.7268], ["Hf", 0.126, 0.7697, 0.871], ["O", 0.787, 0.3866, 0.834], ["O", 0.4983, 0.8376, 0.9], ["Hf", 0.9871, 0.1765, 0.934], ["Hf", 0.3387, 0.547, 0.802], ["Hf", 0.7279, 0.7257, 0.7439], ["O", 0.0756, 0.4712, 0.717], ["O", 0.0041, 0.9613, 0.6645], ["O", 0.9503, 0.8838, 0.7285], ["In", 0.0062, 0.6784, 0.9343], ["O", 0.3533, 0.1848, 0.9595], ["O", 0.8572, 0.1976, 0.9635], ["Hf", 0.6892, 0.6957, 0.9327], ["In", 0.0635, 0.3059, 0.7485], ["Hf", 0.178, 0.65, 0.6896], ["O", 0.3334, 0.1879, 0.7652], ["O", 0.6608, 0.3269, 0.9612], ["O", 0.0403, 0.0405, 0.9581], ["In", 0.2843, 0.1903, 0.8114], ["In", 0.3291, 0.8987, 0.8053], ["Hf", 0.4479, 0.1293, 0.6916], ["O", 0.3296, 0.163, 0.6609], ["O", 0.6829, 0.918, 0.8316], ["O", 0.5083, 0.9877, 0.7771], ["O", 0.0576, 0.8606, 0.9083], ["O", 0.8057, 0.6226, 0.718], ["O", 0.1248, 0.2967, 0.6638], ["O", 0.1452, 0.1969, 0.7271], ["O", 0.2482, 0.0233, 0.712], ["In", 0.1596, 0.1476, 0.6837], ["In", 0.6744, 0.9986, 0.6916], ["O", 0.9389, 0.2594, 0.8243], ["O", 0.0406, 0.3417, 0.9052], ["In", 0.0719, 0.3078, 0.8617], ["O", 0.4902, 0.3095, 0.7149], ["O", 0.4917, 0.0072, 0.6641], ["O", 0.1958, 0.8638, 0.9565], ["O", 0.5197, 0.0087, 0.9582], ["In", 0.462, 0.1355, 0.8712], ["In", 0.6962, 0.1828, 0.9362], ["O", 0.6359, 0.5247, 0.7646], ["Hf", 0.1482, 0.0284, 0.7493], ["In", 0.3573, 0.68, 0.8691], ["In", 0.7403, 0.4695, 0.8721], ["Hf", 0.6416, 0.476, 0.6907], ["O", 0.3364, 0.6886, 0.9578], ["O", 0.2457, 0.2872, 0.8489], ["O", 0.0386, 0.6683, 0.8336], ["O", 0.533, 0.6905, 0.7835], ["O", 0.2757, 0.4389, 0.7629], ["In", 0.9556, 0.313, 0.6852], ["In", 0.6569, 0.4381, 0.8048], ["O", 0.1546, 0.3362, 0.9582], ["O", 0.8882, 0.8746, 0.8331], ["O", 0.8074, 0.1496, 0.6614], ["O", 0.5654, 0.0722, 0.7188], ["Hf", 0.9757, 0.789, 0.6908], ["O", 0.8079, 0.8164, 0.7829], ["O", 0.7299, 0.6064, 0.834], ["O", 0.3598, 0.2534, 0.9044], ["O", 0.9291, 0.0866, 0.8593], ["O", 0.1379, 0.79, 0.6643], ["O", 0.5351, 0.5127, 0.9585], ["O", 0.5164, 0.5114, 0.6631], ["O", 0.7861, 0.1015, 0.7823], ["Hf", 0.8975, 0.0598, 0.8121], ["O", 0.2998, 0.7007, 0.7883], ["O", 0.8623, 0.1762, 0.7229], ["O", 0.4311, 0.4064, 0.8001], ["O", 0.0672, 0.7045, 0.7178], ["O", 0.8997, 0.5899, 0.7813], ["Hf", 0.6676, 0.7385, 0.8192], ["O", 0.0244, 0.5266, 0.9575], ["In", 0.9677, 0.7738, 0.8062], ["Hf", 0.412, 0.4131, 0.874], ["Hf", 0.7041, 0.1795, 0.751], ["O", 0.77, 0.3632, 0.7256], ["O", 0.3163, 0.642, 0.6603], ["Hf", 0.204, 0.0503, 0.9286], ["O", 0.5994, 0.5149, 0.9036], ["O", 0.4713, 0.6093, 0.842], ["O", 0.1555, 0.9046, 0.783], ["O", 0.7939, 0.092, 0.9132], ["O", 0.8359, 0.6808, 0.9564], ["O", 0.3125, 0.8223, 0.8504], ["O", 0.0749, 0.1147, 0.7891], ["Hf", 0.3782, 0.8576, 0.9311], ["Hf", 0.93, 0.529, 0.7417], ["O", 0.6665, 0.8184, 0.959], ["In", 0.4646, 0.8087, 0.7543], ["In", 0.6914, 0.1686, 0.8182], ["O", 0.819, 0.648, 0.6637], ["O", 0.5387, 0.566, 0.7195], ["O", 0.6445, 0.8313, 0.6642], ["O", 0.6241, 0.2779, 0.9052]]}, "definitions": "The barrier for holes is the channel's valence edge less the insulator's, and that for electrons is the insulator's conduction edge less the channel's. By our own rule, the glass's valence edge passes over one filled level for every 20 anions, which in oxides usually puts it 0.2 to 0.7 eV under the highest, and with nitrogen can put it further. Its conduction edge passes over up to as many empty levels that are spread over fewer than ten atoms.", "run_times": ["r²SCAN and HSE06 on the channel's crystal (4 atoms): 11 s on 16 vCPUs (Intel Xeon).", "melt, quench and vibrations of the glass with PET-MAD, 6 runs (110 atoms): 1,872 to 2,342 s each on 4 vCPUs (AMD EPYC).", "r²SCAN relaxation of the glass in the DFT code, 6 runs (110 atoms): 226 to 699 s each on 16 vCPUs (Intel Xeon).", "levels of the glass in the DFT code, once with HSE06 and twice with dielectric-dependent PBE0, 6 runs (110 atoms): 588 to 1,916 s each on 16 vCPUs (AMD EPYC, Intel Xeon).", "melt and quench of the insulator on the channel with PET-MAD, 10 runs (287 atoms): 1,020 to 1,874 s each on 16 vCPUs (AMD EPYC, Intel Xeon).", "r²SCAN relaxation of the stack in the DFT code, 10 runs (377 atoms): 454 to 1,909 s each on 16 vCPUs (Intel Xeon)."]}